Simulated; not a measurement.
{"step": "RhCl(PF3)2* → RhCl(PF3)* + PF3*", "covered_by": "Zn*, 25 in the cell, or 15.9 a nm²", "face": "Rh(111)", "about": "Part of a network of reactions for the thermal atomic layer deposition of Rh on itself. The slab was cut from the crystal at rev-vdW-DF2's lattice (a = 3.811 Å), and is 6.6 Å thick, with its lowest 50% of atoms held. In rev-vdW-DF2's tests of this slab with Cl, CO and an adatom, a finer k-mesh than the energies' moved an energy of adsorption by up to 0.01 eV (0.6%), a wider cell (where the site was the same) by 0.04 eV (2.1%), and more held layers by 0.06 eV (3.0%), where the percentages are of those energies' mean size. The clean slab has no moment in rev-vdW-DF2, but r²SCAN+rVV10 has a magnetic state that is 3 meV an atom lower, which isn't used.", "method": "Plane-wave PAW DFT in our DFT code. rev-vdW-DF2 made the structures and vibrations, from starts that learned potentials proposed, and r²SCAN+rVV10, optB88-vdW and RPBE are single points on those structures. optB88-vdW is close kin to rev-vdW-DF2, so their agreement shows little. RPBE has no dispersion, so it binds large fragments too weakly, to the slab and to each other. A star marks what is adsorbed. Energies are electronic, with no zero-point energy unless they say so. PET-MAD ran with D3 dispersion. The slab is Rh100, with its lowest 50 atoms held, in a cell of 1.57 nm² by 27.5 Å, with a dipole correction. Its k-mesh is 2×2 shifted for structures and 3×3 for energies, which are extrapolated from a Gaussian smearing of 0.2 eV. Each energy had a search for lower electronic states. rev-vdW-DF2's also tested for a magnet, and the other methods have spin only where it found one. In a bond or a structure the slab's atoms are marked (s) and the layer's (l), and z is from the slab's highest atom under the layer alone. Atoms count as bonded within 1.22 times the sum of their covalent radii plus 0.1 Å, and hollows of different stacking aren't told apart. Wavenumbers are with the slab held still, so by the reduced mass the stretch of a bond to one of its atoms is too low, by up to about half where that atom is much the lighter. The layer is held still too, so the stretch of a heavy atom's bond to one of its light atoms can be several times too low. The layer serves as the surface. Its atoms stay near their places in the lowest arrangement found in which all touch the slab, and none of the slab's moves by over about 1.8 Å. Each energy is taken against that layer alone. Whatever the equation names is added to the whole layer. Whether such a layer would form, or last at a process's temperature, isn't tested here. Each reactant and product is at its lowest found, in a cell of its own with the whole layer.", "the_layer_alone_in_rev-vdW-DF2": {"copies_by_their_bonds": {"Zn to 3 Rh": 25}, "contacts_of_bonding_length_between_copies": {"Zn–Zn": 75}}, "search": "The learned potential PET-MAD began 18 scans and 40 guesses with the bonds half made, and refined the lowest. DFT tried 4 of its lowest paths, and a lower one may exist. Moves between sites are taken to be faster than the step.", "known_errors": ["Against 15 barriers of small molecules on Ru, Rh, Ir and NiAl, derived from measurements (three are those of functionals that match molecular beams, one of them RPBE), the mean absolute error was 0.41 eV (46% of the mean size) in rev-vdW-DF2, 0.50 (55%) in r²SCAN+rVV10, 0.35 (39%) in optB88-vdW and 0.16 (18%) in RPBE. On average rev-vdW-DF2 put the 7 from the gas 0.56 eV (77%) too low, the 5 splittings on the surface 0.29 eV (31%) too low and the 3 recombinations 0.28 eV (22%) too high. In rev-vdW-DF2, 29 differences between them of over 0.2 eV (0.87 on average) were 58% off, and 86% had the right sign. So rev-vdW-DF2 missed our pass mark (0.2 eV and 25%, with differences under 50% off and 85% right in sign). RPBE met it. Trends between faces are barely tested. No measured case had a halogen, a precursor or a large ligand, or was on Mo or a silicide.", "In all 26 whole reactions that were checked against tabulated enthalpies (of metal halides, carbonyls and RuO₄), all four methods put the way from the gaseous precursor to the film too far uphill, by a mean 1.6 to 1.9 eV a molecule (47% to 57% of the mean size). Their spread doesn't show this error, and how it's shared among the steps is unknown.", "That check is of clean faces. Among spectators only two values were checked, water's binding among O on Ru and CO's barrier to burning among O on Rh (with 0.44 of a layer, against the measured 0.5), and the mean absolute error was 0.18 eV (20% of the mean size) in rev-vdW-DF2, 0.33 (37%) in r²SCAN+rVV10, 0.18 (21%) in optB88-vdW and 0.27 (30%) in RPBE. These are too few for a pass.", "A lower arrangement may exist. A fragment that is no step's reactant has seldom had such a start.", "Of 161 random states and tops on covered faces, a search twice as long from another seed found one lower by over 0.1 eV for 29 (18%), by 1.12 eV at most, and only a higher one for 25. It found one for 1 of the 2 that had none.", "In 14 random cases with no spin in the narrower cells, VASP's r²SCAN+rVV10 gave the saddles' heights over their two ends within 0.008 eV of this program's on average (1.0% of their mean size), and 0.04 eV at worst."], "outcome": "In DFT a rough band between a minimum of the reactants and one of the products showed no saddle above both, so the top is the highest minimum on it.", "top_above_the_reactants_eV": {"covered": {"rev-vdW-DF2": 1.28, "r²SCAN+rVV10": 1.53, "optB88-vdW": 1.22, "RPBE": 0.99, "range": "0.54 eV, 43% of their mean size (0.31 eV without RPBE)"}, "clean": {"rev-vdW-DF2": 0.13, "r²SCAN+rVV10": 0.19, "optB88-vdW": 0.13, "RPBE": 0.08}}, "top_above_the_free_molecule_eV": {"covered": {"rev-vdW-DF2": -1.32, "r²SCAN+rVV10": -1.39, "optB88-vdW": -1.54, "RPBE": -0.16, "range": "1.38 eV, 125% of their mean size (0.22 eV without RPBE)", "signs": "agree"}, "clean": {"rev-vdW-DF2": -3.2, "r²SCAN+rVV10": -3.67, "optB88-vdW": -3.27, "RPBE": -1.4}}, "rise_of_the_top_from_the_clean_face_eV": {"rev-vdW-DF2": 1.87, "r²SCAN+rVV10": 2.28, "optB88-vdW": 1.73, "RPBE": 1.24, "range": "1.04 eV, 58% of their mean size (0.55 eV without RPBE)", "signs": "agree"}, "rates": {"about": "By transition-state theory, at kT/h over the highest in free energy of the top and the two sides, with no tunnelling, diffusion or count of equivalent paths. Where two fragments meet, a constant is per site, and is to be multiplied by both coverages. The adsorbate's atoms vibrate harmonically on a rigid slab, with imaginary modes and those under 50 cm⁻¹ raised to that, which understates the entropy of what is loosely bound. They leave out the layer's own vibrations and the entropy of its arrangements. The products apart have no energy here, so no rise to them is counted.", "°C": [200, 300, 400], "forward": {"rev-vdW-DF2_zero_point_change_to_the_top_eV": -0.04, "rev-vdW-DF2_prefactor_over_the_top_at_300_°C_per_s": "7.8e+14", "log10_rate_constant_per_s": {"rev-vdW-DF2": [1.5, 3.9, 5.7], "r²SCAN+rVV10": [-1.1, 1.8, 3.8], "optB88-vdW": [2.1, 4.5, 6.1], "RPBE": [4.6, 6.5, 7.9], "range": [5.7, 4.7, 4.1], "range_without_RPBE": [3.2, 2.7, 2.3]}}, "from_the_gas": {"about": "Of an ideal gas that is trapped at every collision, and then either leaves or takes this step, on 15 sites a nm².", "collisions_per_site_and_s_at_10_Pa": [4600.0, 4100.0, 3800.0], "log10_chance_per_collision": {"rev-vdW-DF2": [0.0, 0.0, 0.0], "r²SCAN+rVV10": [0.0, 0.0, 0.0], "optB88-vdW": [0.0, 0.0, 0.0], "RPBE": [-1.4, -1.4, -1.4], "range": [1.4, 1.4, 1.4], "range_without_RPBE": [0.0, 0.0, 0.0]}}}, "in_rev-vdW-DF2": {"apart": {"RhCl(PF3)2*": "Rh to 3 Zn; Cl to 1 Zn"}, "along_the_path": {"before": {"eV_against_the_top_on_the_structures_mesh": -1.27, "parting_Rh1–P8_Å": 2.19, "bonded": "Rh to 3 Zn; Cl to 1 Zn"}, "top": {"eV_against_the_top_on_the_structures_mesh": 0.0, "parting_Rh1–P8_Å": 4.8, "bonded": "Rh to 3 Zn; Cl to 1 Zn"}, "after": {"eV_against_the_top_on_the_structures_mesh": 0.0, "parting_Rh1–P8_Å": 4.8, "bonded": "Rh to 3 Zn; Cl to 1 Zn"}}, "at_the_top": {"bonds_to_the_slab_Å": {"Rh1–Zn(l)": [2.45, 2.51, 2.51], "Cl2–Zn(l)": [2.38]}, "own_bonds_Å": {"Rh1–Cl2": 2.46, "Rh1–P4": 2.14, "F3–P4": 1.59, "P4–F5": 1.6, "P4–F6": 1.6, "F7–P8": 1.6, "P8–F9": 1.6, "P8–F10": 1.59}, "bader_charge_e": -0.89, "bader_charges_e": {"Rh1": -0.24, "Cl2": -0.54, "F3": -0.79, "P4": 2.34, "F5": -0.82, "F6": -0.81, "F7": -0.8, "P8": 2.35, "F9": -0.8, "F10": -0.79}, "work_function_eV": {"the_layer_alone": 4.65, "with_it": 5.32}, "wavenumbers_cm-1": "3i 10 19 24 28 31 38 44 48 51 65 92 131 155 172 187 212 268 318 321 336 342 446 489 752 757 780 792 802 821", "structure_Å": "Rh1 0.00 0.00 4.02; Cl2 -1.98 1.37 4.54; F3 0.10 -1.57 6.85; P4 0.61 -1.56 5.35; F5 0.31 -3.10 5.05; F6 2.16 -1.76 5.70; F7 3.02 1.38 5.83; P8 4.39 0.56 5.88; F9 5.38 1.80 5.90; F10 4.39 0.25 7.44; Zn(l) 0.26 1.55 2.06; Zn(l) 1.54 -0.90 2.25; Zn(l) -1.21 -1.03 2.15; Zn(l) -2.50 1.42 2.22"}}, "doubts": ["Some of these results are doubtful; see the notes after them."], "notes_on_the_results": {"doubts": ["On PET-MAD 26 of 112 starts of RhCl(PF3)2* broke up, so it may split as it lands. Its state is only the lowest that stayed whole.", "On PET-MAD 12 of 64 starts of RhCl(PF3)2* on the clean face broke up, so it may split as it lands. Its state is only the lowest that stayed whole.", "Another path has a saddle in rev-vdW-DF2, at +0.16 eV from this top."]}, "run_times": ["a search for a fragment's layers with the learned potential PET-MAD (133 atoms): 1,267 s on 16 vCPUs (AMD EPYC).", "anneals by molecular dynamics, and relaxations with a learned potential, and not DFT (125 atoms): 46 s on one shared H100.", "relaxations with a learned potential, and not DFT (125 atoms): 1 s on one shared H100.", "rev-vdW-DF2 relaxation of a slab in our DFT code, 2 runs (125 atoms): 81 to 326 s each on 16 vCPUs (AMD EPYC, Intel Xeon).", "rev-vdW-DF2 single point on a slab in our DFT code, with a search for lower electronic states, 2 runs (125 atoms): 76 to 1,371 s each on 16 vCPUs (AMD EPYC, Intel Xeon).", "a search for a fragment's poses with the learned potential PET-MAD (135 atoms): 1,673 s on 16 vCPUs (AMD EPYC).", "a search for a step's saddles with the learned potential PET-MAD (135 atoms): 2,004 s on 16 vCPUs (AMD EPYC).", "rev-vdW-DF2 search for a saddle and its ends in our DFT code, with the learned potential PET-MAD choosing the steps (135 atoms): 8,811 s on 16 vCPUs (AMD EPYC).", "a run of our DFT code that needed more memory, 2 runs (125 to 135 atoms): 365 to 767 s each on 16 vCPUs (AMD EPYC, Intel Xeon).", "rev-vdW-DF2 single point on a slab in our DFT code, with a search for lower electronic states, 2 runs (125 to 135 atoms): 574 to 651 s each on 32 vCPUs (AMD EPYC).", "r²SCAN+rVV10 single point on a slab in our DFT code, with a search for lower electronic states, 2 runs (125 to 135 atoms): 414 to 770 s each on 16 vCPUs (AMD EPYC, Intel Xeon).", "optB88-vdW single point on a slab in our DFT code, with a search for lower electronic states, 2 runs (125 to 135 atoms): 171 to 226 s each on 16 vCPUs (Intel Xeon).", "RPBE single point on a slab in our DFT code, with a search for lower electronic states, 2 runs (125 to 135 atoms): 95 to 199 s each on 16 vCPUs (AMD EPYC, Intel Xeon).", "rev-vdW-DF2 force constants of an adsorbate by finite differences in our DFT code, 2 runs (135 atoms): 1,938 to 2,812 s each on 16 vCPUs (Intel Xeon)."]}